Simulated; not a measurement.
{"kind": "the pinning of a ferroelectric domain wall by a point defect", "material": "GaN", "phase": "wurtzite (P6₃mc), whose non-polar parent has flat hexagonal layers. That phase is assumed, and needn't be the stable one, nor switch in practice", "condition": "on its own relaxed lattice", "wall": "180° wall on (10-10), the zigzag inversion boundary IDB*", "defect": "Gd in place of Ga, neutral", "site": "at (0.333, 0.667, 0) of the non-polar parent's cell", "method": "Plane-wave PAW DFT at 0 K, with no applied field and no zero-point energy, in our DFT code, whose builds are named with the runs below. The main method is r²SCAN+rVV10, on whose forces the structures were relaxed. The periodic cell has 216 sites and two walls, and is 25 Å long. Its vectors are held at the clean cell's, midway through a step. The defect repeats every 9.5 Å along the wall, one to 99 Å², and every energy is for that area. One wall was put at 4 places, 2.8 Å apart. At each, the defect began on its own site, wherever the switching had carried that, and its diffusion wasn't searched. Deep in a domain the defect lies 7.3 Å or more from either wall. Each time DFT relaxed it, the learned potential PET-MAD then relaxed 11 shaken copies, and DFT tried the lowest other forms that it found, and those from the wall's other places, if any. A wall's stated distance leaves out any slide or lean of under a fifth of a step. At its lowest place, the host's moves and any empty site count from a clean cell whose wall lies only about there, which can shift them by 0.1 Å or more. A climbing elastic band joins each place to the next. It began on the clean wall's path, and on another too where PET-MAD found a lower one from other orders of the moving rows. The wall was held flat, so that all the rows of atoms in one plane reverse together, and PET-MAD proposed the band's steps. A wall that moves row by row meets lower barriers. The values in r²SCAN, PBEsol, LDA and HSE06 are single points on the main method's structures, stretched to each one's own lattice, which tend to agree better than separate relaxations would. Our DFT code's energies are on a shifted 2×2×1 k-mesh, at a cutoff of 540 eV (510 in HSE06). Its search for lower electronic states was on for each of those points, which were closed shells, without spin. Gd's 4f shell is held in the core, as in a 3+ ion.", "numerical_checks": "For 55 cases in AlN, GaN and ZnO, a cell of 1.5 or 2 times the area, with longer columns, changed 54 bindings by 0.012 eV on average (7% of their mean size, and 0.15 eV at most, though some under 0.04 eV rose by half or more), and one by 0.22 eV, or 46% (GaN's N vacancy with a charge of +3, which took another form in the wider cell). But the barrier through the defect, less the clean wall's, fell in 46 of the 47 that have one, on average by about 100% of its mean size, and in nine enough to change its sign. For three defects in PbTiO₃, at 2.25 times the area, those two changes were 27% and 87%. For six at HfO₂'s Pbca wall, at twice the area, they were 7% and 104%, and for a charged vacancy the second changed sign. At another of HfO₂'s (010) walls three bindings fell by 8 to 38%, most for a charged vacancy that had held the wall partway through a step. So barriers, and such bindings, hold only for the cell that is named. Other walls of fluorites, and the niobates, hadn't been compared so. In 16 cases VASP's bindings on the same structures differed by 4% on average. Three times as many shaken copies changed none of 15 defects in AlN, HfO₂ and PbTiO₃ by over 1 meV, but shakes can miss a lower form altogether. Only fluorites can have had such starts, and the method says if they did. ", "series": ["The 180° wall on (10-10), the zigzag inversion boundary IDB*, in GaN, on its own relaxed lattice, with a defect at (0.333, 0.667, 0) of the non-polar parent's cell, in a supercell of 216 sites, changing the defect"], "lab_check": "No measured barrier or binding energy was found, nor any directly measured wall energy, so those are unchecked. The main method met five of six marks on walls' structure and gap, which were set beforehand. At GaN's (10-10) wall one domain's Ga layers lie 7.5 pm along c from the other's N layers, against a measured 8 ± 1 (7% less), and the wall expands by 4.7 pm, against 0 ± 4, which is the miss (1.7% of the planes' spacing; Labat et al., doi:10.1021/acsnano.5b03857). That plane is lower than (11-20), as is seen. The gap there is unchanged within 0.4%, where luminescence suggests a fall of 0.55% (arXiv:1607.04036). That met its mark only barely, so small changes of a gap shouldn't be trusted. In GaN with 31% Sc, the steps between facing columns are 2% larger for the metals, and 15% smaller for N, than those imaged in a film that its authors modelled at that share (arXiv:2312.08645).", "frame": "The wall lies in the xy plane, with the domain A above it and B below, and a step moves it upwards, so that B grows. From the non-polar parent, A's cations are shifted against its anions towards +x, and B's towards −x, and at a 90° wall both towards +z as well. A row is a line of atoms along x.", "meanings": "The binding energy is how far the lowest of the wall's places lies below the defect deep in the domain that it prefers. It's about zero or negative for a defect that repels the wall. The highest climb is the largest rise from any place to a later one as the wall passes, where steps beyond those calculated are taken to have the clean barrier.", "binding_energy_eV": {"r²SCAN+rVV10": 0.126, "r²SCAN": 0.112, "PBEsol": 0.12, "LDA": 0.139, "HSE06": 0.116}, "energy_deep_in_B_less_that_deep_in_A_eV": {"r²SCAN+rVV10": 0.0, "r²SCAN": 0.0, "PBEsol": 0.0, "LDA": 0.0, "HSE06": 0.0}, "clean_wall's_barrier_eV": {"r²SCAN+rVV10": 3.439, "r²SCAN": 3.418, "PBEsol": 3.305, "LDA": 3.459, "HSE06": 3.425}, "barrier_of_the_step_through_the_defect_upwards_and_downwards_eV": {"r²SCAN+rVV10": [3.615, 3.39], "r²SCAN": [3.598, 3.389], "PBEsol": [3.429, 3.223], "LDA": [3.589, 3.356], "HSE06": [3.619, 3.407]}, "highest_climb_to_pass_the_defect_upwards_and_downwards_eV": {"r²SCAN+rVV10": [3.615, 3.565], "r²SCAN": [3.598, 3.53], "PBEsol": [3.446, 3.425], "LDA": [3.62, 3.598], "HSE06": [3.619, 3.541]}, "agreement": "The methods agree on the sign of the defect's binding energy to the wall, and span 19% of the largest value. The methods agree on the sign of the barrier of the step through the defect, as the mean of its two directions, less the clean wall's, and span 84% of the largest value. The methods agree on the sign of the highest climb to pass the defect, in the harder direction, less the clean wall's barrier, and span 27% of the largest value.", "as_the_wall_passes": {"states": ["defect deep in A", "wall 3.7 Å below the defect", "top of band 1", "wall 0.9 Å below the defect", "top of band 2", "wall 1.8 Å above the defect", "top of band 3", "wall 4.6 Å above the defect", "defect deep in B"], "energies_eV": {"r²SCAN+rVV10": [0.0, -0.033, 3.431, -0.126, 3.489, 0.099, 3.462, 0.005, 0.0], "r²SCAN": [0.0, -0.034, 3.411, -0.112, 3.485, 0.096, 3.438, 0.005, 0.0], "PBEsol": [0.0, -0.029, 3.278, -0.12, 3.309, 0.086, 3.326, 0.005, 0.0], "LDA": [0.0, -0.032, 3.431, -0.139, 3.45, 0.094, 3.481, 0.005, 0.0], "HSE06": [0.0, -0.031, 3.413, -0.116, 3.502, 0.095, 3.447, 0.005, 0.0]}}, "in_r²SCAN+rVV10": {"clean_wall_energy_mJ_per_m2": 343, "single_domain": {"lattice_Å": {"a": 3.177, "c": 5.174}, "change_of_polarisation_as_the_wall_passes_by_Berry_phases_µC_per_cm2": 268.4}, "deep_in_A": {"Gd in place of Ga": {"distances_to_the_nearest_counter_ions_Å": [2.2, 2.2, 2.21, 2.22, 3.11], "Bader_charge": 1.89}, "furthest_move_of_a_host_atom": "N, by 0.30 Å"}, "deep_in_B": {"Gd in place of Ga": {"distances_to_the_nearest_counter_ions_Å": [2.2, 2.2, 2.21, 2.22, 3.11], "Bader_charge": 1.89}, "furthest_move_of_a_host_atom": "N, by 0.30 Å"}, "at_the_lowest_of_the_wall's_places": {"Gd in place of Ga": {"distances_to_the_nearest_counter_ions_Å": [2.19, 2.19, 2.21, 2.31, 2.85], "Bader_charge": 1.9}, "furthest_move_of_a_host_atom": "N, by 0.32 Å"}}, "from_the_last_filled_level_to_the_first_empty_one_on_the_k-mesh_deep_in_A_deep_in_B_and_at_the_lowest_place_eV": {"r²SCAN+rVV10": [3.3, 3.3, 3.27], "HSE06": [4.13, 4.13, 4.11], "with_the_walls_and_no_defect": {"r²SCAN+rVV10": 3.28, "HSE06": 4.11}}, "structure_in_r²SCAN+rVV10": {"about": "The atoms within 3.9 Å of the defect at the lowest of the wall's places, in Å from it.", "atoms": ["Gd 0.000 0.000 0.000", "N -0.484 -1.821 1.111", "N -0.484 1.821 1.111", "N 0.240 0.000 -2.193", "N 2.308 0.000 -0.006", "N -2.850 0.000 0.062", "Ga 2.179 0.000 -1.944", "Ga -2.390 -1.662 1.003", "Ga -2.390 1.662 1.003", "Ga 0.240 -3.219 0.076", "Ga 0.240 3.220 0.076", "Ga 0.249 -1.634 2.857", "Ga 0.249 1.634 2.857", "Ga -0.444 -1.621 -2.872", "Ga -0.444 1.622 -2.872", "Ga 2.852 -1.581 0.925", "Ga 2.852 1.581 0.925", "Ga -3.004 0.000 -1.908", "N 0.175 -3.165 -1.885", "N 0.175 3.166 -1.885", "N -0.392 0.000 3.711", "N 2.220 -3.176 0.049", "N 2.220 3.177 0.049", "N 2.199 -1.590 2.778", "N 2.199 1.590 2.778"]}, "run_times": ["r²SCAN+rVV10 relaxation of the unit cell in our DFT code, with starts or steps proposed by the learned potential PET-MAD, and its Berry phases (4 atoms): 25 s on 8 vCPUs (AMD EPYC).", "r²SCAN+rVV10 relaxations and elastic bands of a clean wall in our DFT code, with starts or steps proposed by the learned potential PET-MAD (36 atoms): 317 s on 8 vCPUs (AMD EPYC).", "r²SCAN+rVV10 single points in our DFT code, with a search for lower electronic states (36 atoms): 57 s on 8 vCPUs (AMD EPYC).", "r²SCAN+rVV10 relaxations and elastic bands of the clean wall in the defect's cell, in our DFT code, with starts or steps proposed by the learned potential PET-MAD (216 atoms): 1,372 s on 32 vCPUs (AMD EPYC).", "r²SCAN+rVV10 relaxations of the defect with the wall at one place, in our DFT code, with starts or steps proposed by the learned potential PET-MAD, 6 runs (216 atoms): 139 to 244 s each on 16 vCPUs (AMD EPYC).", "r²SCAN+rVV10 relaxations in our DFT code, where the defect's forms at the wall's places differed, from each other's: 7 s on 16 vCPUs (AMD EPYC).", "r²SCAN+rVV10 elastic bands of one step of the wall, in our DFT code, with starts or steps proposed by the learned potential PET-MAD, 3 runs (216 atoms): 1,179 to 5,503 s each on 16 vCPUs (AMD EPYC).", "r²SCAN+rVV10 single points in our DFT code, with a search for lower electronic states, 2 runs (216 atoms): 288 to 3,836 s each on 16 vCPUs (AMD EPYC, Intel Xeon).", "r²SCAN relaxation of the unit cell in our DFT code, with starts or steps proposed by the learned potential PET-MAD, and its Berry phases (4 atoms): 25 s on 8 vCPUs (AMD EPYC).", "r²SCAN single points in our DFT code, with a search for lower electronic states, 2 runs (216 atoms): 179 to 2,500 s each on 16 vCPUs (AMD EPYC, Intel Xeon Platinum 8488C).", "PBEsol relaxation of the unit cell in our DFT code, with starts or steps proposed by the learned potential PET-MAD, and its Berry phases (4 atoms): 22 s on 8 vCPUs (AMD EPYC).", "PBEsol single points in our DFT code, with a search for lower electronic states, 2 runs (216 atoms): 154 to 2,975 s each on 16 vCPUs (AMD EPYC, Intel Xeon).", "LDA relaxation of the unit cell in our DFT code, with starts or steps proposed by the learned potential PET-MAD, and its Berry phases (4 atoms): 28 s on 8 vCPUs (AMD EPYC).", "LDA single points in our DFT code, with a search for lower electronic states, 2 runs (216 atoms): 149 to 2,831 s each on 16 vCPUs (AMD EPYC, Intel Xeon).", "HSE06 relaxation of the unit cell in our DFT code, with starts or steps proposed by the learned potential PET-MAD (4 atoms): 28 s on 8 vCPUs (AMD EPYC).", "HSE06 single points in our DFT code, with a search for lower electronic states (216 atoms): 109 s on one H200.", "HSE06 single points in our DFT code, with a search for lower electronic states (216 atoms): 15,407 s on 32 vCPUs (AMD EPYC 9755)."]}